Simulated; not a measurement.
{"material": "bilayer GeP", "family": "bilayers of layered halides, oxides and other crystals", "design": {"layer": "GeP"}, "joint": "bilayer GeP", "method": "Two layers in vacuum, at 0 K, with their atoms and lattice relaxed in r²SCAN+rVV10 (PAW, 500 eV, and 700 eV for the lattice). They are also pressed up to 1.2 Å closer and relaxed again, and the lower minimum is kept. Stiffnesses are those between the layers' centres of mass, with each plane of atoms free to move as a whole, and that for shear is the mean of two directions. The parted layers keep the joint's lattice. Where a crystal has two unlike gaps that alternate, only one is calculated. Band gaps are found on a k-mesh, where any spin–orbit shift is r²SCAN's, and any shift to HSE06 is interpolated from a mesh that may be coarser. Energies and forces have no spin–orbit coupling or dipole correction. No other stacking, magnetic order or charge-density wave is sought.", "check_against_measurements": {"summary": "The gap was compared with those of 43 bulk crystals (Crystallography Open Database), 36 of them with halogens outermost. On the 40 that gave a value it was 0.02 Å too wide on average, and 0.11 Å off in a change between two of them, against 1.0 Å for predicting none. Only three had gaps under 2 Å, which came out about 0.16 Å too narrow, and without them the error is 0.09 Å against 0.46. All but one had at most 8 atoms in a layer's cell, as only half of the list does. The comparison leaves out hydroxides, which are unchecked, and five layers with pnictogens outermost that had been compared earlier, one of which was 1.1 Å wider than its bulk crystal. The stiffnesses were compared with 13 crystals' each, nearly all from a bulk crystal's elastic constants or vibrations, which needn't be a bilayer's. A change in the shear stiffness was off by a factor of 2.3, against 2.7 for predicting none, and one in the normal stiffness by a factor of 2.6, which is no better than predicting none. Without that same pnictogen the factors are 1.5 and 1.9. The work of separation is unchecked.", "properties": {"gap between the layers": {"bar": "met", "least_change_taken_as_resolved": "0.35 Å"}}, "failed": {"normal stiffness": "an error in a change of 0.96 in the logarithm, against a bar of 0.25 and 0.88 for predicting no change"}}, "start": "The layers began as they lie in a measured crystal, of space group 12 (the Crystallography Open Database's entry 1562070; Lee et al., Journal of Solid State Chemistry, 2014). Their gap began at 1.51 Å. Once relaxed, they were pressed 1.2 Å closer and relaxed again, which led to the same energy, within 0.002 J/m².", "spins": "The calculation has no spin polarisation.", "k_mesh": [15, 5], "values": {"normal_stiffness_GPa_per_nm": 29.5, "breathing_mode_per_cm": 24.7, "breathing_mode_share_of_rigid_motion": 0.95, "shear_stiffness_GPa_per_nm": 32.5, "shear_modes_per_cm": [23.4, 28.7], "gap_between_outermost_nuclei_angstrom": 1.83, "nearest_atoms": "P–P", "nearest_distance_angstrom": 3.47, "work_of_separation_J_per_m2": 0.284, "rigid_pull_angstrom_and_J_per_m2": [[-0.3625, 0.0245], [-0.1825, 0.0056], [-0.0025, 0.0], [0.1775, 0.0044], [0.3575, 0.016], [0.5375, 0.0326], [0.7175, 0.052], [0.8975, 0.0726], [1.0775, 0.0933]], "one_layer_as_it_lies_in_the_joint": {"method": "HSE06 plus r²SCAN's spin–orbit shift", "band_gap_eV": 2.44}, "bilayer": {"method": "HSE06 plus r²SCAN's spin–orbit shift", "band_gap_eV": 1.8}}, "structure_before_relaxing": {"lattice_angstrom": [[3.634, 0.0, 0.0], [-1.817, 10.7248, 0.0], [0.0, 0.0, 25.92]], "symbols": ["Ge", "Ge", "P", "P", "P", "P", "Ge", "Ge", "Ge", "Ge", "P", "P", "Ge", "Ge", "P", "P", "P", "P", "Ge", "Ge", "Ge", "Ge", "P", "P"], "positions_angstrom": [[1.817, 9.531, 9.468], [0.0, 1.193, 10.064], [0.0, 9.101, 8.027], [1.817, 8.224, 11.461], [1.817, 1.624, 11.505], [0.0, 2.501, 8.071], [0.0, 6.795, 8.428], [0.0, 6.852, 10.874], [1.817, 3.93, 11.104], [1.817, 3.873, 8.658], [1.817, 5.802, 7.327], [0.0, 4.923, 12.205], [1.817, 2.919, 15.856], [1.817, 5.306, 16.452], [0.0, 2.489, 14.415], [1.817, 1.612, 17.849], [0.0, 5.736, 17.893], [1.817, 6.613, 14.459], [0.0, 0.183, 14.816], [0.0, 0.24, 17.262], [0.0, 8.043, 17.492], [0.0, 7.985, 15.046], [0.0, 9.915, 13.715], [1.817, 9.035, 18.593]], "layer": [0, 0, 0, 0, 0, 0, 0, 0, 0, 0, 0, 0, 1, 1, 1, 1, 1, 1, 1, 1, 1, 1, 1, 1]}, "structure": {"lattice_angstrom": [[3.6179, 0.0, 0.0], [-1.809, 10.6247, 0.0], [0.0, 0.0, 25.92]], "symbols": ["Ge", "Ge", "P", "P", "P", "P", "Ge", "Ge", "Ge", "Ge", "P", "P", "Ge", "Ge", "P", "P", "P", "P", "Ge", "Ge", "Ge", "Ge", "P", "P"], "positions_angstrom": [[1.809, 9.433, 9.301], [0.0, 1.173, 9.908], [0.0, 9.032, 7.854], [1.809, 8.156, 11.302], [1.809, 1.589, 11.352], [0.0, 2.434, 7.897], [0.0, 6.732, 8.262], [0.0, 6.787, 10.716], [1.809, 3.884, 10.938], [1.809, 3.809, 8.483], [1.809, 5.736, 7.158], [0.0, 4.87, 12.046], [1.809, 2.901, 16.014], [1.809, 5.265, 16.621], [0.0, 2.485, 14.571], [1.809, 1.641, 18.025], [0.0, 5.667, 18.069], [1.809, 6.543, 14.62], [0.0, 0.191, 14.984], [0.0, 0.265, 17.439], [0.0, 7.967, 17.661], [0.0, 7.912, 15.207], [0.0, 9.829, 13.876], [1.809, 8.963, 18.765]], "layer": [0, 0, 0, 0, 0, 0, 0, 0, 0, 0, 0, 0, 1, 1, 1, 1, 1, 1, 1, 1, 1, 1, 1, 1]}, "run_times": ["r²SCAN+rVV10 relaxation of the lattice in the DFT code, 2 runs (24 atoms): 272 to 454 s each on 16 vCPUs (AMD EPYC).", "r²SCAN+rVV10 relaxation, 3 runs (12 to 24 atoms): 27 to 234 s each on 16 vCPUs (AMD EPYC, Intel Xeon).", "r²SCAN+rVV10 single points, 15 runs (24 atoms): 178 to 852 s each on 16 vCPUs (AMD EPYC, Intel Xeon).", "r²SCAN+rVV10 band edges, 4 runs (12 to 24 atoms): 19 to 52 s each on 16 vCPUs (AMD EPYC, Intel Xeon).", "r²SCAN spin–orbit band edges (12 atoms): 150 s on 16 vCPUs (AMD EPYC).", "HSE06 band edges, 2 runs (12 to 24 atoms): 162 to 1,090 s each on 16 vCPUs (AMD EPYC).", "r²SCAN spin–orbit band edges (24 atoms): 201 s on 60 vCPUs (AMD EPYC)."]}